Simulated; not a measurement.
{"formula": "Hf2ZrCo4As4", "space_group": "Pm", "property": "orbital make-up of the electronic states", "method": {"name": "r²SCAN, with Löwdin's projections of the states", "program": "our DFT code", "known_error": "In our tests on 61 crystals, our DFT code and VASP agreed within 0.05 eV on a centre and 1 point on a share nine times in ten, but another choice of orbitals often changes a share by 10 to 60% of itself, and typically moves a centre by 0.1 eV, or by 0.3 for an early metal's d and 0.7 for a metal's p."}, "notes": ["Our DFT code projects the states on free atoms' orbitals, made orthogonal by Löwdin's method, and our own script averages over energy, so counts and shares are approximate.", "A shell's centre is the mean energy of the middle 80% of its filled states, over all its element's atoms, and its marks are the means around their 10% and 90% points. Its count includes its share of the bonds, so a formally empty shell has one too.", "Energies are from the Fermi level, and states are counted down to −12 eV, or −17 for Hf 5d, Zr 4d, As 4s and As 4p. A shell may have gaps between its marks, so its centre is a mean and needn't be a level. Weight in a distant band can pull a mark far out, and the centre too.", "Densities of states are of both spins, and are converged to about 5%, except beside narrow peaks and in dips. Those at the Fermi level are averaged over about 0.1 eV, so beside a steep edge they take in its tail.", "The rest of the states lies in shells that aren't named, such as most elements' outer s, or in no orbital, as between the atoms. Most metals' empty p shells aren't projected on, so their neighbours' counts and shares take in part of that weight.", "These states are calculated without spin–orbit coupling, which would split Hf 5d.", "The remaining notes are on the crystal's structure and ground state.", "r²SCAN puts the magnetic metals Cr, Fe and Co too low in energy beside many of their compounds, so one that has been made can seem unstable, most of all where that element is among its competing phases.", "r²SCAN can give a metal moments that are too large, or that the real one lacks, and can choose the wrong order."], "caution": "The crystal's structure or ground state is in some doubt; see the notes after the results.", "values": {"filled_shells": {"Hf 5d": {"electrons_per_atom": 3.2, "centre_eV": -3.15, "lower_mark_eV": null, "upper_mark_eV": -0.7}, "Zr 4d": {"electrons_per_atom": 3.2, "centre_eV": -2.95, "lower_mark_eV": -7.8, "upper_mark_eV": -0.7}, "Co 3d": {"electrons_per_atom": 7.9, "centre_eV": -2.05, "lower_mark_eV": -4.2, "upper_mark_eV": -0.7}, "As 4s": {"electrons_per_atom": 1.5, "centre_eV": -12.28, "lower_mark_eV": -13.2, "upper_mark_eV": -8.8}, "As 4p": {"electrons_per_atom": 3.8, "centre_eV": -4.51, "lower_mark_eV": -6.5, "upper_mark_eV": -1.8}}, "states_at_the_fermi_level_per_eV_per_atom": 0.33, "mean_states_per_eV_per_atom_in_ranges_from_the_fermi_level": {"−1.5 to 0 eV": 0.9, "−0.3 to 0 eV": 0.35, "0 to 0.3 eV": 0.55, "0 to 1.5 eV": 0.53}, "shares_at_the_fermi_level_percent": {"Co 3d": 61, "Hf 5d": 17, "As 4p": 9, "Zr 4d": 8, "As 4s": 1, "the rest": 4}, "states_at_the_fermi_level_per_eV_per_atom_of_its_element": {"Hf 5d": 0.31, "Zr 4d": 0.28, "Co 3d": 0.55, "As 4s": 0.01, "As 4p": 0.083}}, "structure": {"cell": {"a": 6.326, "b": 3.867, "c": 7.081, "beta": 91.53}, "sites": [["Hf", "1a", 0, 0, 0], ["Hf", "1a", 0.4913, 0, 0.8594], ["Zr", "1b", 0.5228, 0.5, 0.4772], ["Co", "1a", 0.3901, 0, 0.2282], ["Co", "1a", 0.8624, 0, 0.6262], ["Co", "1b", 0.1721, 0.5, 0.7317], ["Co", "1b", 0.6664, 0.5, 0.1127], ["As", "1a", 0.2203, 0, 0.5398], ["As", "1a", 0.7645, 0, 0.302], ["As", "1b", 0.2862, 0.5, 0.0726], ["As", "1b", 0.7898, 0.5, 0.7939]], "relaxed_in": "r²SCAN", "starting_structure": "a calculated one from the Open Quantum Materials Database"}, "ground_state": {"method": "r²SCAN", "program": "our DFT code", "energy_above_hull_meV_per_atom": 80, "magnetic_order": "antiferromagnetic", "kind_of_order_is_decided_in_this_method": false}, "notes_on_the_results": {"notes": ["Part of Hf 5d lies far down, among the s bands, which pull its lower mark down to −8.6 eV, so that isn't given as a value.", "Within 1.5 eV of the Fermi level the density of states, per eV and atom and averaged over about 0.1 eV, is highest (1.37) at the lower end of that range. Within 1.5 eV of the Fermi level it is lowest (0.33) at −0.05 eV.", "The remaining notes are on the crystal's structure and ground state.", "The magnetic order is undecided, since the lowest states are too close to rank with confidence."]}, "run_times": {"this_property": ["Our DFT code, r²SCAN single point with density of states (22 atoms, 162 k-points, 935-point k-mesh for the density of states, spin-polarised): 34 min on 16 vCPUs (Intel Xeon)."]}}